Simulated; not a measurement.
{"formula": "Ni5Ga2Al", "space_group": "Cmmm", "property": "relaxed structure and formation energy", "method": {"name": "r²SCAN", "program": "dft", "known_error": "On alloys and other crystals with few anions or none in our tests, it missed measured formation enthalpies by 0.05 eV per atom and volumes by 1.5% on average. Its competing phases and elements may have used any of our builds. Put on one zero, their energies agreed within 0.13 meV per atom in nine of ten, but about one magnetic run in fifty ended in another state."}, "notes": ["A learned potential took the relaxation's first steps, and DFT finished it. No distortion of lower symmetry was looked for, except any that an order of spins or orbitals brings, so the crystal may be unstable against one.", "The hull is built from a list of measured and predicted phases of these elements, in the same method. Most of those were relaxed by a learned potential and then loosely by DFT, which in a few left the potential's cell as it was.", "In our tests the cohesive energies of 22 transition metals missed by 0.4 eV per atom on average, and a compound carries its elements' errors in proportion.", "The states at the Fermi level are averaged over about 0.1 eV.", "A label such as Ni1 counts that element's sites, in the structure's order.", "The formation energy is relative to ferromagnetic fcc Ni, α-Ga and fcc Al.", "Our list of phases has no other structure of this formula, so none was compared."], "structure": {"cell": {"a": 6.674, "b": 7.4, "c": 3.705}, "sites": [["Ni", "2a", 0, 0, 0], ["Ni", "4e", 0.25, 0.25, 0], ["Ni", "4h", 0.2742, 0, 0.5], ["Ga", "4j", 0, 0.2222, 0.5], ["Al", "2b", 0.5, 0, 0]], "relaxed_in": "r²SCAN", "before_relaxation": {"source": "a calculated one from the Open Quantum Materials Database", "space_group": "Cmmm", "cell": {"a": 6.731, "b": 7.506, "c": 3.755}, "sites": [["Ni", "2a", 0, 0, 0], ["Ni", "4e", 0.25, 0.25, 0], ["Ni", "4h", 0.2769, 0, 0.5], ["Ga", "4j", 0, 0.2201, 0.5], ["Al", "2b", 0.5, 0, 0]]}}, "values": {"formation_energy_eV_per_atom": -0.418, "energy_above_hull_meV_per_atom": 13, "cohesive_energy_eV_per_atom": 4.48, "band_gap_eV": 0.0, "states_at_fermi_level_per_eV_per_atom": 0.46, "unenhanced_sommerfeld_coefficient_mJ_per_K2_per_mol_of_atoms": 1.08, "density_g_per_cm3": 8.35, "volume_Å3_per_atom": 11.44, "magnetic_order": "none", "dimensions_of_bonding": 3, "is_polar": false, "nearest_neighbours_Å": {"Ni–Al": 2.39, "Ni–Ga": 2.46}, "neighbours": {"Ni1": "4 Ga at 2.48 Å and 8 Ni (4 at 2.49 and 4 at 2.60 Å) [cuboctahedron]", "Ni2": "2 Al at 2.49 Å, 6 Ni (2 at 2.49 and 4 at 2.62 Å) and 4 Ga at 2.50 Å [cuboctahedron]", "Ni3": "2 Al at 2.39 Å, 4 Ga (2 at 2.46 and 2 at 2.55 Å) and 6 Ni (2 at 2.60 and 4 at 2.62 Å)", "Ga": "10 Ni at 2.46 to 2.55 Å and 2 Al at 2.77 Å [cuboctahedron]", "Al": "8 Ni (4 at 2.39 and 4 at 2.49 Å) and 4 Ga at 2.77 Å [cuboctahedron]"}, "shortest_distances_of_other_pairs_Å": {"Ga–Ga": 3.29, "Al–Al": 3.71}, "lowest_mixture_of_other_formulas": [{"formula": "Ni5Ga3", "space_group": "Cmmm", "share_of_atoms": 0.5, "formation_energy_eV_per_atom": -0.359, "structure_is_from": "the Materials Project"}, {"formula": "Ni5GaAl2", "space_group": "Cmmm", "share_of_atoms": 0.5, "formation_energy_eV_per_atom": -0.502, "structure_is_from": "OQMD"}], "energy_above_that_mixture_meV_per_atom": 13}, "notes_on_the_results": {"notes": ["The relaxed crystal is itself among the listed phases, one from OQMD.", "No lower state came from starting with parallel spins."]}, "run_times": {"relaxation_and_ground_state": ["The learned potential PET-OMat, first guess at the structure, which DFT may not use (8 atoms): 11 s on 4 vCPUs (AMD EPYC).", "r²SCAN single point, 5 runs (8 atoms): from 5 s (90 k-points, spin-polarised) to 33 s (1,000 k-points) on 4 vCPUs, summing to 69 s.", "r²SCAN relaxation, 2 runs (8 atoms): 19 s (1,000 k-points, 4 steps) and 21 s (448 k-points, 6 steps) on 4 vCPUs (Intel Xeon).", "r²SCAN single point with band energies (8 atoms, 512 k-points, bands at 382 k-points): 30 s on 4 vCPUs (Intel Xeon 6975P-C).", "Together these used 10 vCPU-minutes."]}}